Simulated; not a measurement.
{"formula": "K4MgCl6", "space_group": "R-3c", "property": "electric field gradients and quadrupole couplings", "method": {"name": "r²SCAN+rVV10", "program": "dft", "known_error": "In our tests on 74 crystals, 83 quadrupole couplings of various elements lay typically 10% from the measured ones, and within 25% four times in five, though small ones can be far off."}, "notes": ["The gradients are for atoms at rest. Vzz is the tensor's principal value of largest size. A coupling is the size of eQVzz/h, for the isotope's tabulated quadrupole moment Q (Stone, IAEA, INDC(NDS)-0833, 2021). A site's number counts its element's sites in the structure's order.", "The remaining notes are on the crystal's structure and ground state.", "The gap of a halide in r²SCAN+rVV10 is typically 25 to 35% too narrow, by our tests."], "values": {"sites": {"K1": {"Vzz_1e21_V_per_m2": -2.51, "asymmetry": 0.0, "isotope": "39K", "quadrupole_coupling_size_MHz": 3.65, "highest_NQR_line_MHz": 1.83}, "K2": {"Vzz_1e21_V_per_m2": -1.25, "asymmetry": 0.03, "isotope": "39K", "quadrupole_coupling_size_MHz": 1.82, "highest_NQR_line_MHz": 0.912}, "Mg": {"Vzz_1e21_V_per_m2": -0.02, "asymmetry": 0.0, "isotope": "25Mg", "quadrupole_coupling_size_MHz": 0.095, "highest_NQR_line_MHz": 0.028}, "Cl": {"Vzz_1e21_V_per_m2": 4.07, "asymmetry": 0.31, "Vzz_axis": "towards a neighbouring Mg", "isotope": "35Cl", "quadrupole_coupling_size_MHz": 8.04, "highest_NQR_line_MHz": 4.09}}}, "structure": {"cell": {"a": 11.839, "c": 14.731}, "sites": [["K", "6a", 0, 0, 0.25], ["K", "18e", 0.3735, 0, 0.25], ["Mg", "6b", 0, 0, 0], ["Cl", "36f", 0.0293, 0.187, 0.4009]], "relaxed_in": "r²SCAN+rVV10", "starting_structure": "a calculated one from the Alexandria database"}, "ground_state": {"method": "r²SCAN+rVV10", "program": "dft", "energy_above_hull_meV_per_atom": 0, "magnetic_order": "none"}, "notes_on_the_results": {"notes": ["By Löwdin's projections, Cl's p orbital along the axis of Vzz holds 1.90 electrons, and the two across it 1.95 each on average. These counts move charge from anions to cations, so they compare only between sites with like neighbours, and to about 0.03 electron. In our tests an imbalance of under 0.2 electron followed the gradient poorly."]}, "run_times": {"this_property": ["r²SCAN+rVV10 single point with electric field gradients (22 atoms, 80 k-points): 13 s on 16 vCPUs (Intel Xeon).", "r²SCAN+rVV10 single point (22 atoms, 80 k-points): 16 s on 16 vCPUs (Intel Xeon).", "Together these used 7.7 vCPU-minutes."]}}